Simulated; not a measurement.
{"property": "capture of carriers at a defect's level", "host": "bixbyite In₂O₃", "formula": "In2O3", "space_group": "Ia-3", "defect": "Al on a site of In next to N on a site of O", "symbol": "Al_In–N_O", "level": "(+1/0)", "lies_on": "site 1 of In's 2 kinds (6 O at a mean 2.18 Å in the crystal)", "method": "Every value is calculated by DFT, and not measured, in our plane-wave PAW DFT code. Each is under its method's name: the screened hybrid HSE06; DD-r²SCAN, which is r²SCAN with a share of 1/ε∞ = 0.232 of unscreened exact exchange; the middle-range hybrid HISS; or plain r²SCAN, whose gap is too narrow. The cell has 160 sites, on r²SCAN's lattice, with one mean-value k-point and smooth cutoffs centred on 510 eV (HSE06 and HISS) and 540 eV (DD-r²SCAN and r²SCAN). Each charge's start came from a search of many sites, shapes and spins in r²SCAN and HSE06, on an earlier build. HSE06 relaxed those starts. To find two states that a downhill path joins, one charge's structure is then given the other charge and relaxed. Each method relaxed both states at those spins, and followed each along the line through the minima, with closed shells kept unpolarised. Lower electronic states were searched for at both minima's structures, and not at the other points. The points take a looser SCF tolerance than the default, which moved a test's energy by under 0.2 meV. Where the carrier leaves its orbital on the defect, the difference of the two curves is extended as a straight line. Levels have Kumagai and Oba's correction (Phys. Rev. B 89, 195205), and count from that method's own band edges. The ions beyond the cell are added, as a second vibration that a point charge displaces, to the relaxation energies, Huang–Rhys factors, light, barriers and cross-sections. Cross-sections follow Alkauskas, Yan and Van de Walle (Phys. Rev. B 90, 075202), on each method's anharmonic curves. All take HSE06's electron–phonon coupling with the bands within 26 meV of the edge, uncorrected for the cell's charge, and a point charge's Sommerfeld factor at HSE06's harmonic mean mass. That analysis is by our own code. There is no spin–orbit coupling, dispersion term, vibrational entropy or narrowing of the gap by vibrations.", "lab_check": {"result": "This kind missed most of the marks that were set before it was compared with measurements. Only its levels passed. The figures are HSE06's, mostly for Si, Ge and GaN, and no gate oxide or silicon nitride was checked.", "levels": "Passed in HSE06 and DD-r²SCAN, and missed in the other two. 55 of 57 were found, and missed by 0.13 eV on average (10% of the gap), and by up to 0.67. DD-r²SCAN's missed by 0.13, HISS's by 0.18 and r²SCAN's by 0.28. Differences within a host missed by 0.14 eV, which is 90% of their mean size, though those over 0.2 eV had the right sign in 93% of pairs. The only three in oxides (Ga₂O₃ and ZnO) were all about 0.4 eV too shallow (34 to 71% of their depth). HSE06's gaps of GaN and AlN are 8% too narrow, and the other hybrids' 5 to 16% too wide. Oxides' gaps may be further off.", "relaxation_energies": "Missed. 20 were too large by 0.17 eV on average (53% of the measured mean), as an offset and not a factor, and the other hybrids' were larger still. In GaN about 0.07 eV of that comes from how the measured ones are defined. Changes within a host were good to 28%, and those over 0.1 eV had the right sign in 96% of pairs. Ten phonon energies were 37% too low, largely as they leave out the ions beyond the cell.", "light": "Missed. All 16 energies were too low, by 0.45 eV on average (17%; DD-r²SCAN's missed by 12% and HISS's by 11%) and by up to 1.3 in ZnO, though changes over 0.2 eV within a host all had the right sign. Ten widths in GaN were within 11% on average, but their order was unreliable.", "cross_sections": "Missed badly. 30 of 44 got a value. The 16 that release under three times their relaxation energy were off by a median factor of 10, and by up to 10⁵. The other 14 were off by a median factor of about 6,000, and by up to 10¹⁰ or more, nearly all too low, as were all 7 at attractive centres.", "barriers": "Missed. The cross-sections' own had a value for only 11, which missed by 0.02 eV on average, or as much as their size. Of the 16 classical barriers on the curves, 8 were under 0.1 eV, and the rest were 0.12 to 2.3 eV. So a high barrier or a small cross-section here doesn't show that the real capture is slow."}, "known_error": "A random sample, of 69 levels of 25 defects, was repeated in HSE06 in a cell about twice as large, at one k-point. In gaps over 2 eV the levels moved by 0.3% of the gap on average, the relaxation energies by 1.5% of their mean and the barriers by 5% of theirs. In narrower gaps those were 1.3%, 7% and 27%, the last mostly in a few cases. Cross-sections typically moved under twofold, but at worst by over 10⁵ (in Ge). By the later, fuller set of those repeats, about one in nine distances between the minima, and one in seven Huang–Rhys factors, moved by 10% or more. Searching 26 crossings in all coordinates changed their barriers by about 20% of their mean, and lowered 5 by over 0.1 eV. In a small cell, VASP's HSE06 repeated 172 sums of the two relaxation energies to 0.3% of their mean in the wider gaps, and to 0.5% in the narrower. In one more it ended in another electronic state, and was 55% higher. A barrier that rests on an extended curve is rough. Searching 61 defects again, with three times the random moves, found a lower state at 7 of their 183 stable charges (4%).", "definitions": "Q is the mass-weighted distance along the straight line from the higher charge's minimum (x = 0) to the lower's (x = 1). A charge's relaxation energy is its energy at the other's structure above its own minimum. Its phonon energy is from the cell's curvature along Q about that minimum, and its Huang–Rhys factor counts the phonons in its relaxation. A barrier on the curves is the least classical energy at which the two states meet, with the carrier at its band's edge. Tunnelling or a crossing off the line can make a real activation energy far lower, and a repulsive centre's field adds to it. Marcus's is (released − λ)²/4λ, for the mean relaxation energy λ, where the two are within twofold. A capture is inverted if it releases more than the final charge's relaxation energy. Light's energies are vertical ones, between the level and that band's edge. They're given where they lie in the gap and both charges keep the carrier on the defect, and don't show that it glows. A width is at half height, for a Gaussian. It takes one vibration along the line for all those in the cell, and so is narrower than they would give wherever soft and stiff ones both take part. A cross-section is for direct capture by many phonons alone, into one final structure, and is the coefficient over √(3kT/m), with the density-of-states mass. It leaves out capture through excited or hydrogen-like states, other vibrations, Auger capture and light, so a real one can be far larger. The carrier is taken to be in its band, though many oxides trap holes by themselves. A host's atom between the sites, with an empty site beside it, has sometimes just swung aside by about 1 Å, with its bonds whole. A small v is a vacancy.", "notes_with_values_in_HSE06_unless_they_name_another_method": ["In this host HSE06 traps a hole with no defect, about 0.12 eV from its band's edge. So a defect binds one only by as much as its level is deeper than that.", "Some of these results are doubtful; see the notes after them."], "band_gap_eV": {"HSE06": 2.6, "DD-r²SCAN": 3.52, "HISS": 3.55, "r²SCAN": 1.67}, "level_above_valence_band_eV": {"HSE06": 1.2, "DD-r²SCAN": 1.48, "HISS": 1.66, "r²SCAN": 0.27}, "distance_between_the_minima_u½Å": {"HSE06": 6.28, "DD-r²SCAN": 6.2, "HISS": 6.67, "r²SCAN": 5.6}, "longest_move_of_an_atom_Å": {"HSE06": 0.91, "DD-r²SCAN": 0.9, "HISS": 1.02, "r²SCAN": 0.72}, "part_of_each_relaxation_energy_from_ions_beyond_the_cell_eV": 0.22, "states": [{"charge": 1, "net_spin_μB": 0, "structure_in_HSE06": "One O lies between the sites, with 1 N at 1.60 Å, 1 Al at 1.89 Å, 1 In at 2.11 Å and 1 O at 2.61 Å. One Al lies 0.30 Å from a 6-fold site of In, with 5 O at 1.85 to 2.12 Å and 1 N at 1.96 Å. One N lies 0.36 Å from a 4-fold site of O, with 1 O at 1.60 Å, 1 Al at 1.96 Å and 3 In at 2.21 to 2.55 Å. A 4-fold site of O is empty, 1.06 Å from the O, 2.47 Å from the Al and 2.66 Å from the N.", "relaxation_energy_eV": {"HSE06": 1.51, "DD-r²SCAN": 1.62, "HISS": 1.89, "r²SCAN": 0.81}, "phonon_energy_meV": {"HSE06": 41, "DD-r²SCAN": 42, "HISS": 47, "r²SCAN": 34}, "Huang_Rhys_factor": {"HSE06": 34.0, "DD-r²SCAN": 37.0, "HISS": 39.0, "r²SCAN": 20.0}}, {"charge": 0, "net_spin_μB": 1, "structure_in_HSE06": "One Al lies on a 6-fold site of In, with 5 O at 1.96 to 2.02 Å and 1 N at 2.01 Å. One N lies on a 4-fold site of O, with 1 Al at 2.01 Å, 3 In at 2.16 to 2.47 Å and 2 O at 2.67 to 2.68 Å. Those two atoms are 2.01 Å apart.", "relaxation_is_a_rough_one_from_an_extended_curve_in": "HSE06, DD-r²SCAN, HISS and r²SCAN", "relaxation_energy_eV": {"HSE06": 3.83, "DD-r²SCAN": 3.92, "HISS": 4.66, "r²SCAN": 3.05}, "phonon_energy_meV": {"HSE06": 36, "DD-r²SCAN": 37, "HISS": 39, "r²SCAN": 34}, "Huang_Rhys_factor": {"HSE06": 100.0, "DD-r²SCAN": 100.0, "HISS": 120.0, "r²SCAN": 87.0}}], "electron_capture": {"reaction": "Al_In–N_O(+1) + e⁻ → Al_In–N_O(0)", "centre": "attractive", "energy_released_eV": {"HSE06": 1.4, "DD-r²SCAN": 2.04, "HISS": 1.88, "r²SCAN": 1.4}, "barrier_rests_on_an_extended_curve_in": "HSE06", "no_cross_section": "No usable electron–phonon coupling was obtained."}, "hole_capture": {"reaction": "Al_In–N_O(0) + h⁺ → Al_In–N_O(+1)", "centre": "neutral", "energy_released_eV": {"HSE06": 1.2, "DD-r²SCAN": 1.48, "HISS": 1.66, "r²SCAN": 0.27}, "barrier_on_the_curves_eV": {"HSE06": 0.08, "DD-r²SCAN": 0.02, "HISS": 0.04}, "no_cross_section": "No usable electron–phonon coupling was obtained."}, "agreement_between_methods": {"the_level_lies": {"in the gap's lower half": "HSE06, DD-r²SCAN, HISS and r²SCAN"}, "the_lower_barrier_on_the_curves_is": {"the hole's": "HSE06, DD-r²SCAN and HISS", "neither, within 0.05 eV or both too high": "r²SCAN"}, "the_electron's_capture_is": {"not inverted": "HSE06, DD-r²SCAN, HISS and r²SCAN"}, "the_hole's_capture_is": {"not inverted": "HSE06, DD-r²SCAN, HISS and r²SCAN"}, "range_of_λ_among_the_hybrids_as_percent_of_its_mean": 21}, "atoms_in_HSE06": {"orbital_that_takes_the_carrier": "By Löwdin's projections at x = 0.5 and one k-point, which can make like atoms differ, it has 56% on N1 (mostly p) and 23% on O1 (mostly p), and 1% on the half of the atoms that is furthest from the defect.", "bonds_and_near_distances_that_change_most_Å_from_+1_to_0": ["O1–N1 1.597 → 2.681", "In5–O1 3.210 → 2.207", "In3–O1 2.776 → 2.256", "O6–In6 2.343 → 2.204", "O2–Al1 1.849 → 1.985", "O1–Al1 1.892 → 2.015"], "columns": "atom | place at x = 0, in Å from the defect's middle | move to x = 1, in Å | moments at x = 0 and 1, in μB | Bader charges likewise", "nearest_atoms": ["O1 | -0.28 0.41 0.23 | 0.14 0.10 0.90 | 0.00 0.06 | -1.04 -1.38", "Al1 | 0.93 -0.98 -0.20 | -0.17 0.14 0.13 | 0.00 0.02 | 2.57 2.56", "N1 | -0.40 -0.04 -1.30 | -0.07 -0.03 -0.17 | 0.00 0.72 | -1.07 -1.31", "O2 | 1.66 -2.23 -1.36 | -0.08 0.10 0.02 | 0.00 0.01 | -1.45 -1.41", "O3 | 2.00 -1.63 1.22 | -0.01 0.00 0.01 | 0.00 0.00 | -1.44 -1.42", "O4 | 2.20 0.36 -0.94 | -0.10 0.08 0.04 | 0.00 0.00 | -1.41 -1.41", "In1 | -2.03 1.53 -0.13 | 0.21 -0.14 0.12 | 0.00 0.04 | 1.97 1.93", "O5 | -0.56 -2.13 0.79 | -0.02 0.03 -0.02 | 0.00 0.00 | -1.36 -1.40", "In2 | 0.70 1.65 -2.20 | -0.01 0.02 -0.01 | 0.00 0.01 | 1.92 1.91", "In3 | -1.50 -0.93 2.33 | 0.08 0.09 0.07 | 0.00 0.00 | 1.95 1.96", "In4 | -2.14 -0.83 -2.51 | -0.01 0.01 -0.08 | 0.00 0.02 | 1.92 1.91", "In5 | 0.79 1.82 2.91 | -0.07 -0.12 -0.14 | 0.00 0.00 | 1.92 1.96", "O6 | -0.70 0.56 3.71 | 0.00 -0.02 0.25 | 0.00 0.00 | -1.29 -1.31", "O7 | -2.97 0.21 1.34 | -0.02 -0.05 0.02 | 0.00 0.00 | -1.31 -1.31", "O8 | -0.61 -1.74 -3.69 | -0.01 -0.05 -0.07 | 0.00 0.03 | -1.30 -1.31", "In6 | 0.73 -0.83 4.95 | -0.01 0.02 0.04 | 0.00 0.00 | 1.97 1.98"]}, "curves_in_HSE06": {"columns": "x | Q in u½Å | the cell's energy in eV above its own minimum, of Al_In–N_O(+1) | of Al_In–N_O(0). Brackets mark a point that the curve leaves out, as one charge's electrons are changing their state there or before it, and a dash one that wasn't obtained.", "points": ["-0.40 | -2.52 | 2.678 | (4.527)", "-0.32 | -2.04 | 1.466 | (3.314)", "-0.24 | -1.49 | 0.639 | (2.489)", "-0.17 | -1.06 | 0.280 | (2.131)", "0.00 | 0.00 | 0.000 | (1.853)", "0.12 | 0.79 | 0.086 | (1.937)", "0.25 | 1.57 | 0.277 | (2.094)", "0.38 | 2.36 | 0.503 | 1.638", "0.50 | 3.14 | 0.723 | 1.089", "0.62 | 3.93 | 0.913 | 0.645", "0.75 | 4.71 | 1.064 | 0.307", "0.88 | 5.50 | 1.174 | 0.083", "1.00 | 6.28 | 1.285 | 0.000", "1.17 | 7.33 | 1.610 | 0.188", "1.29 | 8.10 | 2.128 | 0.646", "1.41 | 8.83 | 2.975 | 1.453", "1.51 | 9.51 | 4.214 | 2.660"]}, "host_crystal": {"primitive_cell_Å": ["5.0785 5.0785 5.0785", "5.0785 -5.0785 -5.0785", "-5.0785 5.0785 -5.0785"], "supercell_matrix": [[-1, 1, 0], [-1, -1, -2], [-1, -2, -1]], "nearest_image_Å": 14.4, "means_over_directions_in_r²SCAN": {"optical_permittivity": 4.31, "static_permittivity": 10.5, "mean_longitudinal_optical_phonon_meV": 70}, "masses_of_one_band_and_valley_in_HSE06": {"electron": {"density_of_states": 0.22, "harmonic_mean": 0.22}, "hole": {"density_of_states": 5.0, "harmonic_mean": 4.4}}}, "notes_on_the_results": {"notes_with_values_in_HSE06_unless_they_name_another_method": ["This Al_In–N_O(+1) lies 0.77 eV above the lowest that was found at that charge, which lies on site 2 of In's 2 kinds (6 O at a mean 2.19 Å in the crystal). The level between the two charges' lowest states, which needs a change of site, is at 1.97 eV from the valence band's edge.", "At the other charge's structure Al_In–N_O(+1) has a lower electronic state than the one whose values are given: by 0.75 eV in HSE06 (net spin 2 μB), 1.01 eV in DD-r²SCAN (net spin 2 μB), 0.96 eV in HISS (net spin 2 μB) and 0.57 eV in r²SCAN (net spin 2 μB).", "In HSE06, DD-r²SCAN, HISS and r²SCAN an atom moves by over 0.6 Å, so one straight vibration describes the change only roughly."]}, "run_times": ["HSE06 relaxation and search for lower electronic states in our DFT code, 4 runs (160 atoms): 25 to 39 s each on one H100.", "HSE06 in our DFT code: both charges' relaxations, the points of both curves, and the searches for lower electronic states (160 atoms): 367 s on one H100.", "HSE06 relaxation of the perfect supercell, and band edges in the primitive cell, in our DFT code (160 atoms): 18 s on one H200.", "DD-r²SCAN in our DFT code: both charges' relaxations, the points of both curves, and the searches for lower electronic states (160 atoms): 446 s on one H100.", "DD-r²SCAN relaxation of the perfect supercell, and band edges in the primitive cell, in our DFT code (160 atoms): 17 s on one H100.", "HISS in our DFT code: both charges' relaxations, the points of both curves, and the searches for lower electronic states (160 atoms): 427 s on one H100.", "HISS relaxation of the perfect supercell, and band edges in the primitive cell, in our DFT code (160 atoms): 38 s on one H200.", "r²SCAN in our DFT code: both charges' relaxations, the points of both curves, and the searches for lower electronic states (160 atoms): 1,521 s on 32 vCPUs (Intel Xeon 6975P-C).", "r²SCAN relaxation of the perfect supercell, and band edges in the primitive cell, in our DFT code (160 atoms): 28 s on 32 vCPUs (AMD EPYC)."]}